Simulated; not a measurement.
{"material": "amorphous SiO₂/largely crystalline HfO₂ with an oxide layer of 50% Nd and 50% W", "family": "dipole layers between amorphous silica and largely crystalline hafnia", "design": {"dopant": "W", "codopant": "Nd", "share": 50}, "added_cations_1e14_per_cm2": {"Nd": 3.63, "W": 3.63}, "method": "Learned potentials made this structure. NEP89 quenched the two films, and PET-MAD relaxed them, and then, with every mass set to 25 u, melted the middle of the stack at 5000 K, held it at 3200 K for 4.5 ps, cooled it to 1400 K in 9 ps and then to 100 K, and relaxed it. r²SCAN in our DFT code at 500 eV (PAW, Γ point, dipole correction) then relaxed it for up to 12 steps, towards 0.12 eV/Å. Atoms tagged 0 stayed where the potentials put them, and those tagged 2 moved as one body. The undoped stacks' and crystalline oxides' values were calculated beforehand in our DFT code, with the same PAW files. A threshold shift is the vacuum step of a blank, which is the same stack with a layer of HfO₂, less this stack's. The learned potential is poor for open 4f shells, so it melted La in place of Nd, and only the DFT relaxation tells the two apart. There Nd is trivalent, with its 4f electrons held in the core, so their levels are left out of the gap.", "check_against_measurements": "This method missed its check: for six elements, differences between mean shifts were 0.32 V off, where 0.25 was allowed and predicting no change gives 0.44. That supports a large change's direction, and not its size. The other quantities are unchecked. No measured shift was compared for Nd. No measured shift was compared for W.", "limits": "There is no silicon channel, gate metal or fixed charge, and the layer was put at the interface by hand. The potentials have no explicit long-range electrostatics. PET-MAD's energies favour large dipoles more than r²SCAN's do, so it probably exaggerates differences between layers. The slab's free faces can set its gap. The melt's height is fixed by an assumed volume for each oxide, which the added thickness mostly repeats.", "note": "This is one small glass. Its step scatters from glass to glass by 0.6 to 1.2 V, depending on the layer, so only the mean of many is a prediction. A state's shares are as our DFT code divides it among the atoms, and another division would give other shares.", "caution": "Some of these results are doubtful; see the notes after them.", "zero_of_the_shifts": "The blank only adds HfO₂ to HfO₂, which should shift nothing, yet its vacuum step lies 0.26 ± 0.05 V from that of the stack with no layer, for an unknown cause. So the zero of these shifts is unsure by about that much, and those from the blank were mostly more negative than the measured ones.", "threshold_shift_of_all_cells_V": {"mean": -0.322, "standard_error": 0.081, "cells": 128, "mean_from_the_stack_with_no_layer": -0.058}, "r2SCAN": {"vacuum_step_hafnia_less_silica_eV": -0.122, "slab_gap_eV": 2.786, "highest_filled_state_shares": {"O": 0.95, "Si": 0.0, "Hf": 0.05, "W": 0.0, "Nd": 0.0}, "lowest_empty_state_shares": {"O": 0.38, "Si": 0.0, "Hf": 0.04, "W": 0.56, "Nd": 0.02}, "threshold_shift_V": -1.462, "largest_force_left_eV_per_angstrom": 0.649, "dopants": {"Nd": {"effective_coordination_number": 5.8, "oxygen_bond_angstrom": 2.407, "share_of_its_oxygens_on_Si": 0.32, "share_of_its_oxygens_on_Hf": 0.45}, "W": {"effective_coordination_number": 4.44, "oxygen_bond_angstrom": 1.842, "share_of_its_oxygens_on_Si": 0.12, "share_of_its_oxygens_on_Hf": 0.35}}, "Si_O_Si_bridges": 44, "oxygens_on_one_Si": 8, "O_O_bonds": 0}, "structure_from_the_learned_potentials": {"cell_angstrom": [10.5, 10.5, 30.0], "elements": "O O Si O O O O Si O O O Si O O O Si O Si Si O O O O O O O Si O Si Si O O O Si O O Si O Si O Si O O O O Si O O Si O Si O O O O Si O O Si O O Si Si O O Si Si O Si Si O O O Hf O Hf O Hf Hf Hf Hf Hf O O O O O Hf O O O O O O O Hf O Hf O Hf O Hf O O Hf O Hf O Hf O O O Hf O O O O Hf O O O O O Hf O Hf Hf O O O Hf O Hf O O O O Hf O Hf O O O O O O O O O O W O Nd Nd Nd O O O W O O W Nd W O O O O O O", "tags": "01110110011110011111010011011001010100000110011000001100011110110000110111122212122222121112121122212221112212111122212212121121121111112222212111111111111111111111111111", "positions_angstrom": [[8.967, 6.445, 8.202], [2.309, 2.733, 18.006], [2.547, 6.087, 12.641], [5.152, 6.734, 9.764], [9.405, 0.626, 8.088], [6.597, 4.89, 10.96], [8.951, 4.521, 10.14], [9.169, 3.607, 6.333], [5.308, 5.463, 5.374], [6.498, 2.767, 9.576], [6.175, 7.072, 12.185], [6.438, 6.472, 10.739], [1.861, 9.764, 12.107], [7.286, 8.563, 7.965], [1.901, 3.538, 7.615], [0.91, 0.59, 11.918], [8.281, 0.226, 10.546], [2.035, 4.361, 8.962], [9.552, 10.461, 9.571], [2.968, 9.402, 9.774], [4.008, 9.13, 7.454], [3.595, 4.771, 9.179], [6.119, 5.39, 7.807], [0.86, 5.498, 8.875], [1.257, 6.132, 13.585], [7.361, 0.301, 13.201], [3.455, 10.267, 8.45], [10.239, 0.589, 12.977], [9.033, 3.425, 15.974], [6.698, 5.622, 6.255], [3.082, 10.198, 5.292], [0.366, 0.514, 10.362], [2.336, 0.606, 7.626], [5.006, 7.708, 13.022], [7.866, 4.524, 5.908], [1.949, 1.874, 12.216], [9.377, 0.523, 6.461], [7.292, 7.122, 5.899], [1.704, 3.716, 6.012], [3.676, 7.601, 5.159], [1.979, 0.696, 6.031], [10.234, 2.664, 16.793], [4.269, 8.894, 12.133], [3.804, 6.419, 7.339], [4.608, 0.813, 8.973], [2.642, 3.114, 11.414], [5.874, 0.897, 11.308], [8.884, 2.026, 6.008], [8.414, 7.812, 8.876], [9.402, 3.874, 7.918], [4.685, 5.792, 8.53], [0.396, 0.261, 5.883], [1.645, 3.39, 10.178], [5.258, 2.433, 14.629], [2.661, 4.949, 5.449], [9.754, 5.168, 8.823], [0.123, 4.007, 5.65], [7.931, 2.569, 11.681], [7.473, 0.978, 11.746], [2.802, 4.541, 12.19], [7.715, 7.292, 10.228], [7.172, 8.71, 6.331], [7.574, 3.674, 10.533], [4.087, 2.631, 10.874], [8.358, 9.813, 5.962], [4.127, 9.036, 5.838], [3.829, 6.07, 5.756], [2.122, 2.226, 5.455], [2.84, 8.795, 11.273], [5.255, 1.807, 10.101], [5.762, 9.239, 5.666], [9.6, 8.844, 9.278], [5.068, 4.698, 16.271], [7.282, 3.741, 19.115], [3.413, 2.074, 20.4], [3.838, 9.598, 23.306], [0.337, 5.717, 24.786], [2.085, 1.762, 24.41], [3.866, 8.648, 19.619], [7.334, 4.354, 23.316], [5.599, 6.059, 20.745], [2.087, 7.014, 24.414], [9.076, 5.764, 22.835], [7.338, 8.162, 24.841], [9.074, 0.514, 22.823], [0.336, 8.16, 24.837], [3.635, 9.845, 21.137], [0.336, 4.351, 23.312], [7.534, 9.853, 21.163], [1.952, 10.186, 18.931], [10.037, 7.25, 15.134], [5.589, 8.484, 23.026], [5.504, 4.757, 19.128], [2.085, 5.763, 22.831], [9.021, 7.53, 18.766], [0.365, 8.714, 19.305], [7.334, 2.909, 24.839], [7.336, 9.6, 23.307], [9.083, 3.238, 23.023], [9.097, 6.025, 20.757], [9.085, 8.484, 23.023], [0.335, 9.599, 23.308], [7.33, 0.467, 24.781], [0.303, 4.725, 21.172], [7.406, 8.761, 19.546], [0.368, 1.812, 20.555], [9.082, 1.764, 24.409], [5.584, 3.238, 23.025], [2.082, 0.7, 20.738], [5.587, 5.766, 22.833], [8.873, 4.88, 19.115], [7.418, 7.187, 20.876], [2.124, 9.659, 16.647], [6.189, 0.314, 16.169], [3.838, 0.464, 24.78], [2.088, 3.235, 23.02], [0.336, 2.907, 24.832], [9.139, 0.689, 20.732], [5.583, 0.515, 22.821], [3.836, 8.159, 24.837], [3.522, 0.984, 16.437], [2.086, 8.484, 23.022], [7.255, 4.594, 21.087], [5.588, 7.013, 24.419], [3.894, 7.149, 21.034], [1.785, 2.334, 16.221], [5.584, 1.76, 24.41], [5.974, 10.222, 18.887], [3.89, 4.641, 21.145], [0.328, 0.467, 24.779], [3.772, 3.606, 19.303], [3.9, 6.578, 13.482], [2.084, 6.13, 20.755], [5.617, 7.627, 19.183], [0.362, 9.83, 21.139], [2.206, 7.632, 19.25], [7.333, 5.717, 24.797], [9.085, 7.015, 24.419], [3.833, 2.907, 24.839], [3.836, 4.351, 23.313], [2.083, 0.512, 22.827], [2.24, 4.918, 19.202], [3.836, 5.717, 24.788], [0.241, 7.195, 20.711], [8.448, 9.074, 16.471], [5.288, 2.254, 18.159], [2.313, 6.572, 16.064], [8.194, 2.144, 19.72], [9.71, 4.576, 15.108], [2.444, 7.203, 11.417], [9.1, 7.43, 16.759], [7.598, 6.574, 16.571], [0.298, 3.551, 19.088], [4.591, 7.151, 16.088], [9.059, 0.247, 14.843], [0.016, 5.913, 17.137], [0.504, 8.632, 17.257], [8.094, 2.429, 15.079], [6.272, 3.711, 15.381], [1.742, 4.092, 15.34], [5.628, 8.378, 14.339], [0.825, 5.755, 15.447], [4.824, 0.15, 14.037], [5.106, 0.546, 17.513], [1.012, 0.551, 15.729], [6.709, 4.786, 14.145], [4.061, 9.305, 17.593], [7.681, 3.808, 16.958], [9.142, 9.971, 19.157], [3.22, 9.054, 15.145]]}, "structure_after_r2SCAN": {"cell_angstrom": [10.5, 10.5, 30.0], "elements": "O O Si O O O O Si O O O Si O O O Si O Si Si O O O O O O O Si O Si Si O O O Si O O Si O Si O Si O O O O Si O O Si O Si O O O O Si O O Si O O Si Si O O Si Si O Si Si O O O Hf O Hf O Hf Hf Hf Hf Hf O O O O O Hf O O O O O O O Hf O Hf O Hf O Hf O O Hf O Hf O Hf O O O Hf O O O O Hf O O O O O Hf O Hf Hf O O O Hf O Hf O O O O Hf O Hf O O O O O O O O O O W O Nd Nd Nd O O O W O O W Nd W O O O O O O", "tags": "01110110011110011111010011011001010100000110011000001100011110110000110111122212122222121112121122212221112212111122212212121121121111112222212111111111111111111111111111", "positions_angstrom": [[8.967, 6.445, 8.202], [2.237, 3.029, 18.029], [2.547, 6.096, 12.56], [5.139, 6.761, 9.751], [9.405, 0.626, 8.088], [6.571, 4.955, 10.957], [8.929, 4.552, 10.128], [9.169, 3.607, 6.333], [5.308, 5.463, 5.374], [6.477, 2.809, 9.57], [6.155, 7.227, 12.194], [6.408, 6.549, 10.775], [1.687, 9.626, 11.993], [7.286, 8.563, 7.965], [1.901, 3.538, 7.615], [0.906, 0.553, 11.859], [8.277, 0.245, 10.519], [2.031, 4.36, 8.963], [9.554, 10.464, 9.561], [2.961, 9.411, 9.749], [4.008, 9.13, 7.454], [3.589, 4.776, 9.178], [6.119, 5.39, 7.807], [0.86, 5.498, 8.875], [1.274, 6.338, 13.518], [7.424, 0.411, 13.198], [3.455, 10.267, 8.45], [10.192, 0.678, 12.86], [9.108, 3.897, 15.794], [6.698, 5.622, 6.255], [3.082, 10.198, 5.292], [0.375, 0.553, 10.292], [2.336, 0.606, 7.626], [4.927, 7.757, 13.063], [7.866, 4.524, 5.908], [2.023, 1.773, 12.156], [9.377, 0.523, 6.461], [7.292, 7.122, 5.899], [1.704, 3.716, 6.012], [3.676, 7.601, 5.159], [1.979, 0.696, 6.031], [10.212, 3.133, 16.732], [4.212, 8.916, 12.095], [3.804, 6.419, 7.339], [4.608, 0.813, 8.973], [2.622, 3.083, 11.398], [5.891, 0.937, 11.311], [8.884, 2.026, 6.008], [8.414, 7.812, 8.876], [9.402, 3.874, 7.918], [4.685, 5.792, 8.53], [0.396, 0.261, 5.883], [1.64, 3.36, 10.153], [5.403, 2.692, 14.277], [2.661, 4.949, 5.449], [9.754, 5.168, 8.823], [0.123, 4.007, 5.65], [7.928, 2.622, 11.654], [7.519, 1.025, 11.722], [2.677, 4.5, 12.212], [7.703, 7.317, 10.226], [7.172, 8.71, 6.331], [7.542, 3.737, 10.53], [4.101, 2.662, 10.879], [8.358, 9.813, 5.962], [4.127, 9.036, 5.838], [3.829, 6.07, 5.756], [2.122, 2.226, 5.455], [2.801, 8.762, 11.228], [5.252, 1.829, 10.088], [5.762, 9.239, 5.666], [9.6, 8.847, 9.272], [5.201, 5.018, 15.869], [7.282, 4.392, 18.78], [3.519, 2.748, 20.341], [3.808, 10.342, 22.923], [0.307, 6.461, 24.403], [2.056, 2.506, 24.026], [3.8, 9.321, 19.23], [7.304, 5.098, 22.933], [5.571, 6.708, 20.347], [2.057, 7.758, 24.031], [9.047, 6.508, 22.451], [7.309, 8.906, 24.458], [9.044, 1.257, 22.44], [0.306, 8.904, 24.454], [3.556, 10.49, 20.779], [0.306, 5.095, 22.928], [7.493, 10.562, 20.761], [2.073, 10.714, 18.615], [10.041, 7.647, 14.978], [5.559, 9.228, 22.642], [5.446, 5.366, 18.709], [2.055, 6.507, 22.448], [9.015, 8.133, 18.527], [0.399, 9.377, 18.965], [7.304, 3.653, 24.456], [7.306, 10.344, 22.923], [9.053, 3.982, 22.639], [9.081, 6.76, 20.374], [9.055, 9.228, 22.639], [0.305, 10.343, 22.924], [7.301, 1.211, 24.397], [0.281, 5.455, 20.79], [7.363, 9.453, 19.176], [0.355, 2.5, 20.199], [9.052, 2.507, 24.025], [5.554, 3.981, 22.642], [2.099, 1.41, 20.346], [5.558, 6.51, 22.449], [8.855, 5.526, 18.786], [7.336, 7.903, 20.483], [2.152, 9.999, 16.137], [6.195, 0.758, 15.965], [3.808, 1.208, 24.396], [2.058, 3.978, 22.636], [0.306, 3.651, 24.448], [9.142, 1.36, 20.351], [5.553, 1.258, 22.438], [3.807, 8.902, 24.453], [3.434, 1.456, 16.208], [2.056, 9.228, 22.639], [7.2, 5.307, 20.706], [5.558, 7.757, 24.036], [3.899, 7.852, 20.621], [1.728, 2.754, 16.198], [5.554, 2.504, 24.026], [5.643, 10.724, 18.704], [3.877, 5.361, 20.773], [0.298, 1.21, 24.396], [3.774, 4.129, 19.062], [3.899, 6.536, 13.361], [2.082, 6.78, 20.362], [5.561, 8.138, 18.632], [0.345, 10.538, 20.746], [2.167, 8.194, 18.841], [7.303, 6.461, 24.413], [9.055, 7.758, 24.035], [3.803, 3.65, 24.455], [3.806, 5.094, 22.93], [2.053, 1.255, 22.443], [2.258, 5.478, 18.835], [3.806, 6.46, 24.405], [0.256, 7.904, 20.399], [8.332, 9.506, 16.256], [5.179, 2.746, 17.835], [2.446, 7.336, 15.855], [8.164, 2.797, 19.374], [9.867, 5.026, 14.999], [2.458, 7.15, 11.283], [9.09, 7.912, 16.554], [7.559, 7.034, 16.467], [0.288, 4.26, 18.811], [5.039, 7.298, 16.447], [9.143, 0.654, 14.786], [0.112, 6.486, 17.054], [0.399, 9.209, 16.912], [8.252, 2.836, 14.87], [6.397, 3.987, 15.002], [1.888, 4.673, 15.613], [5.425, 8.457, 14.427], [1.004, 6.304, 15.421], [4.944, 0.37, 13.699], [4.995, 1.053, 17.184], [0.935, 1.06, 15.563], [6.878, 5.007, 13.748], [4.027, 9.709, 17.094], [7.701, 4.275, 16.665], [9.097, 10.604, 18.772], [3.029, 9.88, 14.45]]}, "notes_on_the_results": {"known_limit": "Where our DFT code holds a lanthanide's 4f shell in the core, it uses pslibrary's PAW files with an added f projector. That projector was set by agreement with VASP, so a repeat in VASP isn't wholly independent. "}, "run_times": ["melt and quench of 2 cells with the learned potential PET-MAD, 64 runs (170 atoms): 2,180 to 5,684 s each on 4 vCPUs (AMD EPYC, Intel Xeon).", "r²SCAN relaxation in our DFT code, 128 runs (170 atoms): 143 to 1,262 s each on 16 vCPUs (AMD EPYC, Intel Xeon).", "HSE06 single point in our DFT code, 4 runs (170 atoms): 430 to 771 s each on 16 vCPUs (AMD EPYC, Intel Xeon)."]}